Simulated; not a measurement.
{"formula": "BaIrCl6", "space_group": "C2/c", "property": "magnetic ground state among collinear orders", "method": {"name": "r²SCAN+rVV10", "program": "The DFT code, and the DFT code for spin–orbit coupling, in r²SCAN's locally collinear form", "known_error": "On insulators without a U in our tests, it told rightly whether a magnet has a net moment or is an antiferromagnet in 124 of 135, missed measured ordered moments by 0.4 μB on average, and gave an order to 9 of 22 that really have none. Its competing phases and elements may have used any of our builds. Put on one zero, their energies agreed within 0.13 meV per atom in nine of ten, but about one magnetic run in fifty ended in another state."}, "notes": ["The moments are spins alone, and a site's is that within a sphere whose radius is about 0.4 of its atom's shortest bond. That holds only a third to three quarters of a 4d or 5d ion's spin.", "A label such as Cl1 counts that element's sites, in the structure's order.", "The values with spin–orbit coupling rest on a further run, with no atom moved and the spins started along c. All the others leave it out.", "The ground state's two gaps alone don't show whether spin–orbit coupling has inverted the bands.", "Without a U, the gap in r²SCAN+rVV10 of a compound with moments on an open d shell can be several times too narrow.", "The magnetic orders were compared without spin–orbit coupling, which is strong on Ir, and can change which is lowest."], "caution": "Some of these results are doubtful; see the notes after them.", "values": {"magnetic_order": "antiferromagnetic", "kind_of_order_is_decided_in_this_method": true, "net_moment_μB_per_formula_unit": 0.0, "site_moments_μB": {"Ir": [0.49, -0.49], "Cl1": [0.09, -0.09]}, "with_spin_orbit": {"sizes_of_spin_moments_μB": {"Ir": 0.09}}, "without_it_on_the_same_k_points": {"sizes_of_spin_moments_μB": {"Ir": 0.49}}, "list_of_orders": [{"order": "the ground state's order (spins opposed in half of the Ir–Ir pairs at 6.27 Å and half at 6.79 Å)", "energy_meV_per_magnetic_atom": -6.9}, {"order": "parallel spins", "energy_meV_per_magnetic_atom": 0}, {"order": "spins opposed in all of the Ir–Ir pairs at 6.27 Å and none at 6.79 Å", "energy_meV_per_magnetic_atom": 0.1}, {"order": "spins opposed in all of the Ir–Ir pairs at 6.27 Å and half at 6.79 Å", "energy_meV_per_magnetic_atom": 0.4}]}, "structure": {"cell": {"a": 9.436, "b": 8.256, "c": 10.804, "beta": 94.2}, "sites": [["Ba", "4e", 0, 0.5185, 0.25], ["Ir", "4c", 0.25, 0.25, 0], ["Cl", "8f", 0.0219, 0.1797, 0.9304], ["Cl", "8f", 0.187, 0.478, 0.5086], ["Cl", "8f", 0.1954, 0.2079, 0.2076]], "relaxed_in": "r²SCAN+rVV10", "starting_structure": "a calculated one from the Alexandria database"}, "ground_state": {"method": "r²SCAN+rVV10", "program": "The DFT code, and the DFT code for spin–orbit coupling, in r²SCAN's locally collinear form", "energy_above_hull_meV_per_atom": 0}, "notes_on_the_results": {"notes": ["By their coarse meshes of k-points, the list's energies can be several meV off.", "Spins are opposed in half of the Ir–Ir pairs at 6.27 Å and in half at 6.80 Å. With its spins parallel, the net moment is 1.00 μB per formula unit, which counts the spin outside the spheres too.", "This is the lowest state found from ten collinear starts. The list's distances and energies, per Ir, are from rougher runs with fewer k-points, on the structure relaxed from parallel spins. With the two compared states relaxed and with the full k-points, this state lies 7.6 meV per Ir below parallel spins. The list leaves out further states, from +0.7 up.", "The two runs' gaps are 0.45 eV with the coupling and 0.25 eV without it. The gap with the coupling is given as it stands, so its difference from the ground state's own gap includes the change of PAW data. With the coupling, single spins ended up to 20° from their starting order and axis, so its changes include that.", "With spin–orbit coupling, Ir's spin density can point many ways within each atom, and r²SCAN has no unique form for that. The run with it takes the locally collinear form, which follows the spin's direction at each point. The gap and Ir's spin can depend strongly on that choice, and on the code. The projected form, which is the DFT code's default and takes only the spin along one axis, tends to give narrower gaps, and the multicollinear form wider ones. None is known to be the most accurate.", "The integral of the spin density's size, whatever its direction, is 1.02 μB per formula unit with the coupling and 1.02 without it."]}}